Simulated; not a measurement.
{"formula": "Na6Au2O", "space_group": "Fm-3m", "property": "plasma frequency and Fermi velocity", "method": {"name": "r²SCAN", "program": "The DFT code and BoltzTraP2 26.3.1", "known_error": "In our tests on 28 metals, its plasma frequencies missed the measured ones by 13% in the median and were mostly too high, most of all in the magnets Fe and FeSn, at 1.7 and 2.6 times the measured."}, "notes": ["BoltzTraP2 interpolated the bands from 104 irreducible k-points. The sums over the Fermi surface are at 300 K, without spin–orbit coupling. The plasma frequency is Drude's, unscreened. All electrons are taken to have one mean free path λ, which isn't calculated. Correlations that make electrons heavier are left out."], "structure": {"cell": {"a": 9.295}, "sites": [["Na", "24e", 0.2376, 0, 0], ["Au", "8c", 0.25, 0.25, 0.25], ["O", "4a", 0, 0, 0]], "relaxed_in": "r²SCAN", "starting_structure": "a calculated one from the Alexandria database"}, "values": {"plasma_frequency_eV": 2.96, "rms_fermi_velocity_1e5_m_per_s": 5.73, "resistivity_times_mean_free_path_1e-16_ohm_m2": 32.6}, "ground_state": {"method": "r²SCAN", "program": "dft", "energy_above_hull_meV_per_atom": 64, "magnetic_order": "none"}, "notes_on_the_results": {"notes": ["On their own k-mesh, these sums have 0.23 states per eV and atom at the Fermi level.", "The remaining notes are on the crystal's structure and ground state.", "Spin–orbit coupling takes the ground state's density of states at the Fermi level from 0.24 to 0.29 per eV per atom."]}, "run_times": {"this_property": ["r²SCAN single point with band energies, 3 runs (9 atoms, 6×6×6 k-mesh): from 12 s (bands at 20 k-points) to 16 s (bands at 104 k-points) on 4 vCPUs (Intel Xeon), summing to 43 s.", "r²SCAN single point with band energies, 2 runs (9 atoms, 6×6×6 k-mesh, bands at 320 k-points): 5 to 7 s each on 16 vCPUs.", "BoltzTraP2, band interpolation and Boltzmann transport, 3 runs (9 atoms, 3 bands): from 4 s (20 irreducible k-points) to 5 s (104 irreducible k-points) on 4 vCPUs (Intel Xeon), summing to 13 s.", "Together these used 6.9 vCPU-minutes."]}}